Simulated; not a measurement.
{"step": "Rh(CH3CH(CH2)CH3)F* → RhF* + CH3CH(CH2)CH3*", "abbreviations": {"CH3CH(CH2)CH3": "isobutyl, C4H9"}, "face": "RhAl(110)", "about": "Part of a network of reactions for the thermal atomic layer deposition of RhAl on itself. The slab was cut from the crystal at rev-vdW-DF2's lattice (a = 2.990 Å), and is 6.4 Å thick, with its lowest 50% of atoms held and Al and Rh outermost. In rev-vdW-DF2 it had the lowest surface energy of 8 endings of 5 low-index faces that aren't polar, each in its smallest cell, at chemical potentials midway between those of the film's equilibria with its two neighbouring solids. In rev-vdW-DF2's tests of this slab with Cl, CO and an adatom, a finer k-mesh than the energies' moved an energy of adsorption by up to 0.04 eV (2.3%), a wider cell (where the site was the same) by 0.009 eV (0.5%), and more held layers by 0.06 eV (3.7%), where the percentages are of those energies' mean size.", "method": "Plane-wave PAW DFT in our DFT code. rev-vdW-DF2 made the structures and vibrations, from starts that learned potentials proposed, and r²SCAN+rVV10, optB88-vdW and RPBE are single points on those structures. optB88-vdW is close kin to rev-vdW-DF2, so their agreement shows little, and RPBE has no dispersion, so it binds large fragments too weakly. A star marks what is adsorbed. Each fragment is alone in its cell on a clean face, where a film that grows is crowded and rough. Energies are electronic, with no zero-point energy unless they say so. The slab is Al32Rh32, with its lowest 32 atoms held, in a cell of 1.01 nm² by 25 Å, with a dipole correction. Its k-mesh is 2×2 shifted for structures and 3×3 for energies, which are extrapolated from a Gaussian smearing of 0.2 eV. Each energy had a search for lower electronic states. rev-vdW-DF2's also tested for a magnet, and the other methods have spin only where it found one. Wavenumbers are with the slab held still, so by the reduced mass the stretch of a bond to one of its atoms is too low, by up to about half where that atom is much the lighter. Reactants and products are each at their lowest found, and apart, from runs that aren't among those timed here. Atoms count as bonded within 1.22 times the sum of their covalent radii plus 0.1 Å, and hollows of different stacking aren't told apart.", "search": "The learned potential PET-MAD began 18 scans and 40 guesses with the bonds half made, and refined the lowest, which it also tried at 24 other places. Another learned potential climbed from 32 copies of the lowest tops. DFT tried 3 of the lowest paths, and a lower one may exist. Moves between sites and conformers are taken to be faster than the step. One calculator jumped between all these structures, which is the likely cause of any warning on its trajectory's energy.", "known_errors": ["Against 15 barriers of small molecules on Ru, Rh, Ir and NiAl, derived from measurements (three are those of functionals that match molecular beams, one of them RPBE), the mean absolute error was 0.41 eV (46% of the mean size) in rev-vdW-DF2, 0.50 (55%) in r²SCAN+rVV10, 0.35 (39%) in optB88-vdW and 0.16 (18%) in RPBE. On average rev-vdW-DF2 put the 7 from the gas 0.56 eV (77%) too low, the 5 splittings on the surface 0.29 eV (31%) too low and the 3 recombinations 0.28 eV (22%) too high. In rev-vdW-DF2, 29 differences between them of over 0.2 eV (0.87 on average) were 58% off, and 86% had the right sign. So rev-vdW-DF2 missed our pass mark (0.2 eV and 25%, with differences under 50% off and 85% right in sign). RPBE met it. Trends between faces are barely tested. No measured case had a halogen, a precursor or a large ligand, or was on Mo or a silicide.", "In all 26 whole reactions that were checked against tabulated enthalpies (of metal halides, carbonyls and RuO₄), all four methods put the way from the gaseous precursor to the film too far uphill, by a mean 1.6 to 1.9 eV a molecule (47% to 57% of the mean size). Their spread doesn't show this error, and how it's shared among the steps is unknown.", "A random 162 steps were searched again on PET-MAD alone, about three times as hard and from another seed. In rev-vdW-DF2 its top was over 0.1 eV lower (about 14% of a typical barrier) in 24, and that much higher in 11. Only 10 of the lower ones were converged saddles that lead to the products, and those were at most 0.5 eV lower.", "As a test of the program alone, VASP made r²SCAN+rVV10 single points on the same structures for 1099 steps of smaller fragments without spin. Its barriers differed from our DFT code's by a mean 0.004 eV (0.6% of their mean size), and by at most 0.03."], "outcome": "The top is a saddle that was converged on DFT's forces, with a negative curvature along its mode. DFT relaxations from its two sides gave the structures before and after it. Those could stop at 0.05 eV/Å, so either may be a shelf and no true minimum.", "top_above_the_reactants_eV": {"rev-vdW-DF2": 0.82, "r²SCAN+rVV10": 1.03, "optB88-vdW": 0.76, "RPBE": 0.73, "range": "0.30 eV, 36% of their mean size (0.27 eV without RPBE)"}, "reaction_energy_eV": {"rev-vdW-DF2": 0.65, "r²SCAN+rVV10": 0.85, "optB88-vdW": 0.69, "RPBE": 0.44, "range": "0.41 eV, 62% of their mean size (0.20 eV without RPBE)", "signs": "agree"}, "rates": {"about": "By transition-state theory, at kT/h over the highest in free energy of the top and the two sides, with no tunnelling, diffusion or count of equivalent paths. Where two fragments meet, a constant is per site, and is to be multiplied by both coverages. The adsorbate's atoms vibrate harmonically on a rigid slab, with imaginary modes and those under 50 cm⁻¹ raised to that, which understates the entropy of what is loosely bound.", "°C": [200, 300, 400], "forward": {"rev-vdW-DF2_zero_point_change_to_the_top_eV": -0.02, "rev-vdW-DF2_prefactor_over_the_top_at_300_°C_per_s": "8.0e+12", "log10_rate_constant_per_s": {"rev-vdW-DF2": [4.3, 5.8, 6.9], "r²SCAN+rVV10": [2.1, 4.0, 5.4], "optB88-vdW": [5.0, 6.4, 7.4], "RPBE": [5.3, 6.7, 7.6], "range": [3.2, 2.7, 2.2], "range_without_RPBE": [2.9, 2.4, 2.0]}}, "backward": {"rev-vdW-DF2_zero_point_change_to_the_top_eV": -0.04, "rev-vdW-DF2_prefactor_over_the_top_at_300_°C_per_s": "2.2e+12", "log10_rate_constant_per_s": {"rev-vdW-DF2": [11.0, 11.2, 11.4], "r²SCAN+rVV10": [10.9, 11.2, 11.4], "optB88-vdW": [12.1, 12.1, 12.2], "RPBE": [9.7, 10.2, 10.5], "range": [2.4, 1.9, 1.7], "range_without_RPBE": [1.2, 0.9, 0.8]}}}, "in_rev-vdW-DF2": {"apart": {"Rh(CH3CH(CH2)CH3)F*": "Rh to 2 Al and 2 Rh; F to 1 Al", "RhF*": "Rh to 2 Al and 2 Rh", "CH3CH(CH2)CH3*": "C to 1 Rh"}, "along_the_path": {"before": {"eV_against_the_top_on_the_structures_mesh": -0.78, "parting_Rh1–C2_Å": 2.02, "bonded": "Rh to 2 Al and 2 Rh; C to 1 Rh; H to 1 Rh; F to 1 Al"}, "top": {"eV_against_the_top_on_the_structures_mesh": 0.0, "parting_Rh1–C2_Å": 2.97, "bonded": "Rh to 2 Al and 1 Rh; C to 1 Rh; F to 1 Al"}, "after": {"eV_against_the_top_on_the_structures_mesh": -0.82, "parting_Rh1–C2_Å": 3.71, "bonded": "Rh to 2 Al and 2 Rh; C to 1 Rh; F to 1 Al"}}, "at_the_top": {"bonds_to_the_slab_Å": {"Rh1–Al(s)": [2.26, 2.49], "Rh1–Rh(s)": [2.58], "C2–Rh(s)": [2.18], "F15–Al(s)": [1.75]}, "own_bonds_Å": {"C2–C5": 1.53, "C5–C7": 1.54, "C5–C11": 1.52}, "bader_charge_e": -1.71, "bader_charges_e": {"Rh1": -0.66, "C2": -0.16, "C5": 0.08, "C7": 0.02, "C11": 0.01, "F15": -0.85}, "work_function_eV": {"clean": 5.05, "with_it": 4.75}, "d_band_centre_of_the_bonded_atoms_when_clean_eV": -1.61, "largest_move_of_a_slab_atom_Å": 0.49, "wavenumbers_cm-1": "67i 31 50 71 87 96 109 130 157 183 223 238 286 390 406 479 529 617 800 874 912 936 965 1030 1105 1127 1158 1270 1292 1318 1352 1363 1366 1418 1439 1441 2559 2669 2858 2916 2922 2949 2992 3000 3008", "structure_Å": "Rh1 0.00 0.00 1.67; C2 -2.79 -0.88 2.19; H3 -1.94 -0.19 2.49; H4 -3.68 -0.30 2.50; C5 -2.69 -2.15 3.04; H6 -1.87 -2.79 2.64; C7 -2.31 -1.79 4.49; H8 -2.22 -2.69 5.11; H9 -3.08 -1.13 4.93; H10 -1.35 -1.25 4.52; C11 -3.98 -2.96 3.04; H12 -4.24 -3.31 2.01; H13 -3.90 -3.87 3.67; H14 -4.83 -2.36 3.40; F15 1.75 1.76 2.19; Al(s) 1.65 1.43 0.47; Al(s) -0.13 -1.26 -0.20; Rh(s) -1.08 1.43 -0.19; Rh(s) -2.72 -1.05 0.02"}}, "notes": ["Past the top further bonds part, to give Rh* + CH3CH(CH2)CH3* + F*, so the path doesn't end at the equation's products, and any backward rate follows only from detailed balance."], "run_times": ["a search for a fragment's poses with the learned potential PET-MAD (79 atoms): 737 s on 16 vCPUs (AMD EPYC).", "a search for a step's saddles with the learned potential PET-MAD (79 atoms): 1,951 s on 16 vCPUs (Intel Xeon).", "rev-vdW-DF2 search for a saddle and its ends in our DFT code, with the learned potential PET-MAD choosing the steps, 2 runs (79 atoms): 551 to 2,528 s each on 16 vCPUs (AMD EPYC, Intel Xeon).", "rev-vdW-DF2 relaxation of a slab in our DFT code (64 atoms): 21 s on 16 vCPUs (AMD EPYC).", "rev-vdW-DF2 single point on a slab in our DFT code, with a search for lower electronic states, 3 runs (64 to 79 atoms): 12 to 730 s each on 16 vCPUs (AMD EPYC, Intel Xeon).", "r²SCAN+rVV10 single point on a slab in our DFT code, with a search for lower electronic states, 2 runs (64 to 79 atoms): 72 to 734 s each on 16 vCPUs (AMD EPYC, Intel Xeon).", "optB88-vdW single point on a slab in our DFT code, with a search for lower electronic states, 2 runs (64 to 79 atoms): 21 to 94 s each on 16 vCPUs (AMD EPYC, Intel Xeon).", "RPBE single point on a slab in our DFT code, with a search for lower electronic states, 2 runs (64 to 79 atoms): 18 s each on 16 vCPUs (AMD EPYC).", "searches for saddles and their ends with a learned potential, and not DFT (79 atoms): 26 s on one shared H100.", "rev-vdW-DF2 force constants of an adsorbate by finite differences in our DFT code, 3 runs (79 atoms): 329 to 1,549 s each on 16 vCPUs (AMD EPYC, Intel Xeon)."]}